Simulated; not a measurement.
{"formula": "Co5Ir2", "space_group": "C2/m", "property": "plasma frequency and Fermi velocity", "method": {"name": "r²SCAN", "program": "The DFT code and BoltzTraP2 26.3.1", "known_error": "In our tests on 28 metals, its plasma frequencies missed the measured ones by 13% in the median and were mostly too high, most of all in the magnets Fe and FeSn, at 1.7 and 2.6 times the measured."}, "notes": ["BoltzTraP2 interpolated the bands from 15238 irreducible k-points. The sums over the Fermi surface are at 300 K, without spin–orbit coupling. The plasma frequency is Drude's, unscreened. All electrons are taken to have one mean free path λ, which isn't calculated. Correlations that make electrons heavier are left out.", "These are the figures of the magnetic order that is given, and can change much with that order.", "The remaining notes are on the crystal's structure and ground state.", "r²SCAN puts the magnetic metals Cr, Fe and Co too low in energy beside many of their compounds, so one that has been made can seem unstable, most of all where that element is among its competing phases.", "The magnetic orders were compared without spin–orbit coupling, which is strong on Ir, and can change which is lowest.", "r²SCAN can give a metal moments that are too large, or that the real one lacks, and can choose the wrong order."], "values": {"plasma_frequency_eV": 5.46, "rms_fermi_velocity_1e5_m_per_s": 4.27, "resistivity_times_mean_free_path_1e-16_ohm_m2": 8.07, "lowest_plasma_frequency_eV": 4.99, "highest_plasma_frequency_eV": 5.69, "resistivity_times_mean_free_path_along_best_axis_1e-16_ohm_m2": 7.31, "resistivity_times_mean_free_path_along_worst_axis_1e-16_ohm_m2": 9.1, "spin_polarisation_of_current_percent": 1}, "structure": {"cell": {"a": 8.148, "b": 3.639, "c": 5.798, "beta": 98.09}, "sites": [["Co", "2a", 0, 0, 0], ["Co", "4i", 0.1444, 0, 0.4261], ["Co", "4i", 0.2852, 0, 0.8583], ["Ir", "4i", 0.4267, 0, 0.2807]], "relaxed_in": "r²SCAN", "starting_structure": "a calculated one from the Alexandria database"}, "ground_state": {"method": "r²SCAN", "program": "dft", "energy_above_hull_meV_per_atom": 36, "magnetic_order": "ferromagnetic"}, "notes_on_the_results": {"notes": ["The plasma frequency is 5.69 eV along b, 5.66 at 8° from a and 4.99 at 8° from the normal to the ab plane, with a root mean square of 5.46.", "The resistivity times λ is 7.31 × 10⁻¹⁶ Ω m² along b, 7.99 at 8° from a and 9.10 at 8° from the normal to the ab plane, with a harmonic mean of 8.07.", "The mean plasma frequency is 3.88 eV for the majority spin and 3.84 eV for the minority spin, which add in squares. In these sums the two spins have 0.13 and 0.63 states per eV and atom, with root-mean-square velocities of 7.29 and 3.30 × 10⁵ m/s. With one relaxation time, the current's spin polarisation is 1%, in favour of the majority spin."]}, "run_times": {"this_property": ["r²SCAN single point with band energies, 52 runs (7 atoms, 1,080 k-points, spin-polarised): from 22 s (bands at 449 k-points) to 39 s (bands at 508 k-points) on 16 vCPUs (AMD EPYC), summing to 26 min.", "BoltzTraP2, band interpolation and Boltzmann transport, 3 runs (7 atoms): from 15 s (15 bands, 239 irreducible k-points) to 31 s (16 bands, 1,796 irreducible k-points) on 4 vCPUs (Intel Xeon), summing to 64 s.", "BoltzTraP2, band interpolation and Boltzmann transport, 2 runs (7 atoms, 16 bands): 93 s (5,330 irreducible k-points) and 14 min (15,238 irreducible k-points) on 32 vCPUs (AMD EPYC).", "Together these used 15 vCPU-hours."]}}